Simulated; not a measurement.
{"material": "Fm-3m TiC(100) on P6₃/mmc ZrNi₃(10-10)", "family": "joints between two conductors", "design": {"substrate": "ZrNi3", "film": "TiC", "fit": 1}, "method": "One abrupt interface between two stoichiometric slabs in vacuum, at 0 K, with the film strained to the substrate. Indices are on the axes of each space group's standard setting. Each crystal was relaxed beforehand in r²SCAN+rVV10 in VASP. The learned potential PET-MAD ranked its faces and endings, and with D3 chose the arrangement, and but for magnetic metals and some other magnets set the film's thinning and inner displacements and each slab's far face, which DFT holds as they are. r²SCAN+rVV10 in our DFT code (PAW, 480 eV, dipole correction) relaxed up to 6 Å on each side of the interface, and the same atoms of each slab alone, for up to three pairs of endings. The values are those of the pair with the highest work of separation less the cost of its two cuts, which is the potential's less what the bare slabs gain in DFT.", "check_against_measurements": {"summary": "The works were compared with published values for 30 pairs. The 6 pairs of solid elements, whose values rest on estimated surface energies, were 0.27 J/m² off (root mean square), but the 24 of a metal on a carbide, nitride or boride, mostly measured as liquid drops and then raised by 28% (the median by which the solid metals' calculated surface energies exceed their liquids' measured surface tensions), were 1.3 J/m² too high on average, and their differences hardly beat predicting none (1.15 against 1.26 J/m²). The work functions of 41 faces, nearly all of elements, were 0.31 eV off, and 0.11 eV too low on average. Works between other compounds, and the distance, are unchecked. About a fifth of the library was added after this comparison: most of its magnets, ordered alloys and semimetals, every crystal of over 24 atoms, and those with Pr, Nd or a noble gas.", "properties": {"work of separation": {"bar": "missed, with an error in a change of 1.18 J/m², against a bar of 0.45 and 1.44 for predicting no change", "least_change_taken_as_resolved": "1.45 J/m²"}, "contact potential": {"bar": "missed, with an error in a change of 0.41 eV, against a bar of 0.30 and 0.82 for predicting no change", "least_change_taken_as_resolved": "0.45 eV"}}}, "warnings": ["Nothing tests how far the two crystals would react in time, or whether this interface could be grown. Other faces, endings or oxygen contents can give very different values."], "substrate": {"formula": "ZrNi3", "space_group": "P6_3/mmc", "lattice_lengths_A": [5.248, 5.248, 4.263], "face": "(10-10)", "cells_in_the_ending": 1, "outer_planes_before_relaxing": "Ni₂, ZrNi at 0.8 Å, ZrNi at 2.4 Å", "on_the_relaxed_bare_face": "each element's outermost atom lies at a depth of 0.0 Å for Ni and 0.8 Å for Zr", "bare_work_function_eV": 4.91}, "film": {"formula": "TiC", "space_group": "Fm-3m", "lattice_lengths_A": [4.326, 4.326, 4.326], "face": "(100)", "cells_in_the_ending": 1, "outer_planes_before_relaxing": "TiC, TiC at 2.2 Å", "on_the_relaxed_bare_face": "each element's outermost atom lies at a depth of 0.0 Å for C and 0.1 Å for Ti", "note": "The lattice lengths are the unstrained crystal's, and the bare levels the strained film's.", "bare_work_function_eV": 4.66}, "fit": "7 cells of TiC(100) on 3 of ZrNi₃(10-10), with [013] along [1-213], in 67.1 Å² and 156 atoms; the film is strained by +3.7% and −1.2% in the plane and −0.4% along its normal", "values": {"work_of_separation_J_per_m2": 3.34, "shortest_distance_across_A": 1.95, "contact_potential_eV": -0.25}, "standard_errors": {}, "definitions": {"work_of_separation_J_per_m2": "The energy to part the interface into two relaxed slabs, with the film still strained.", "shortest_distance_across_A": "The shortest distance between an atom of the substrate and one of the film.", "contact_potential_eV": "The film's work function less the substrate's, on the bare faces that join."}, "search": ["the learned potential PET-MAD, with D3's dispersion, relaxed 32 placings of 2 pairs of endings, and has a work of separation of 3.85 J/m² for this one", "ZrNi₃ ends, before relaxing and in one cell of its face, in Ni₂, ZrNi at 0.8 Å, ZrNi at 2.4 Å", "TiC ends, before relaxing and in one cell of its face, in TiC, TiC at 2.2 Å"], "other_endings": ["in the same DFT with ZrNi₃ ending in ZrNi, Ni₂ at 0.8 Å, Ni₂ at 2.2 Å, ZrNi at 3.0 Å, which ranks 0.48 J/m² behind: contact potential +0.70 eV and work of separation 2.80 J/m², with a bare work function of 3.96 eV for ZrNi₃ and C–Ni nearest across (its joined cell's furthest atom, of Ni, moved 0.86 Å)"], "bonding": "shortest distance across 1.95 Å (C–Ni, the film's atom first); contacts within 1.17 times their covalent radii and 0.7 Å of both atoms' shortest: C–Ni 13.4 per nm² at 1.95–2.33 Å, Ti–Ni 20.9 per nm² at 2.37–2.87 Å, C–Zr 3.0 per nm² at 2.60 Å, Ti–Zr 6.0 per nm² at 2.96–3.20 Å", "structure": {"cell_A": [[4.263, 5.248, 0.0], [-8.527, 5.248, 0.0], [0.0, 0.0, 38.4]], "symbols": "Ni Ni Ni Zr Zr Ni Ni Ni Ni Ni Ni Zr Zr Ni Ni Ni Ni Ni Ni Zr Zr Ni Ni Ni Ni Ni Ni Zr Zr Ni Ni Ni Ni Ni Ni Zr Zr Ni Ni Ni Ni Ni Ni Zr Zr Ni Ni Ni Ni Ni Ni Zr Zr Ni Ni Ni Ni Ni Ni Zr Zr Ni Ni Ni Ni Ni Ni Zr Zr Ni Ni Ni Ti C Ti C Ti C Ti C Ti C Ti C Ti C Ti C Ti C Ti C Ti C Ti C Ti C Ti C Ti C Ti C Ti C Ti C Ti C Ti C Ti C Ti C Ti C Ti C Ti C Ti C Ti C Ti C Ti C Ti C Ti C Ti C Ti C Ti C Ti C Ti C Ti C Ti C Ti C Ti C Ti C Ti C", "substrate_atoms": 72, "positions_from_the_learned_potential_A": [[-3.2, 6.48, 6.87], [-3.2, 9.27, 6.87], [-1.07, 5.25, 7.48], [-1.06, 7.87, 7.57], [-7.46, 5.25, 9.06], [-3.2, 7.87, 9.2], [-1.07, 6.66, 9.9], [-5.33, 3.84, 9.9], [-3.2, 9.1, 11.31], [-3.2, 6.65, 11.31], [-1.07, 7.87, 12.01], [-1.07, 5.25, 12.11], [-3.2, 7.87, 13.63], [-3.2, 5.25, 13.73], [-5.33, 4.02, 14.44], [-1.07, 6.47, 14.45], [-3.23, 6.42, 15.81], [-3.2, 9.31, 15.83], [-5.33, 5.24, 16.54], [-1.17, 7.84, 16.68], [-7.32, 5.25, 18.23], [-3.18, 7.96, 18.89], [-1.03, 6.33, 18.94], [-5.2, 3.68, 19.02], [-7.46, 6.48, 6.87], [1.07, 4.02, 6.87], [-5.33, 5.25, 7.48], [-5.33, 7.87, 7.57], [1.07, 5.25, 9.06], [1.07, 2.62, 9.2], [-5.33, 6.66, 9.9], [-5.33, 9.08, 9.9], [1.07, 3.85, 11.31], [1.07, 1.4, 11.31], [-5.33, 7.87, 12.01], [-5.33, 5.25, 12.11], [1.07, 2.62, 13.63], [-7.46, 5.25, 13.73], [3.2, 4.02, 14.45], [-5.33, 6.48, 14.44], [-7.42, 6.48, 15.86], [1.09, 4.04, 15.83], [3.25, 5.27, 16.56], [-5.28, 7.9, 16.7], [1.06, 5.24, 18.11], [1.12, 2.58, 18.63], [-5.29, 6.88, 19.07], [3.21, 4.22, 18.89], [1.07, 6.48, 6.87], [-3.2, 4.02, 6.87], [3.2, 5.25, 7.48], [-1.06, 2.62, 7.57], [-3.2, 5.25, 9.06], [-3.2, 2.62, 9.2], [-1.07, 1.41, 9.9], [-1.07, 3.84, 9.9], [-3.2, 3.85, 11.31], [1.07, 6.65, 11.31], [-1.07, 2.62, 12.01], [3.2, 5.25, 12.11], [-3.2, 2.62, 13.63], [1.07, 5.25, 13.73], [-1.07, 4.02, 14.44], [-1.06, 1.23, 14.44], [1.06, 6.5, 15.85], [-3.23, 3.98, 15.87], [-1.11, 5.23, 16.57], [-1.01, 2.62, 16.67], [-3.31, 5.34, 18.18], [-3.22, 2.64, 18.15], [-1.2, 1.44, 18.98], [-1.08, 3.85, 18.91], [-3.01, 9.48, 31.44], [-5.45, 5.36, 31.53], [-5.45, 5.36, 29.36], [-3.02, 9.48, 29.37], [-3.01, 9.48, 27.22], [-5.45, 5.36, 27.23], [-5.45, 5.36, 25.09], [-3.02, 9.49, 25.07], [-3.01, 9.48, 22.98], [-5.46, 5.37, 22.95], [-5.45, 5.32, 20.93], [-2.99, 9.46, 20.55], [2.47, 4.98, 31.44], [0.03, 0.86, 31.53], [0.03, 0.86, 29.36], [2.47, 4.98, 29.37], [2.47, 4.99, 27.22], [0.03, 0.86, 27.23], [0.03, 0.87, 25.08], [2.46, 4.99, 25.05], [2.47, 5.0, 22.93], [0.04, 0.86, 22.92], [0.09, 0.83, 20.9], [2.45, 5.03, 20.56], [-0.58, 5.73, 31.44], [1.25, 6.86, 31.53], [1.25, 6.86, 29.36], [-0.58, 5.73, 29.37], [-0.58, 5.74, 27.22], [1.25, 6.86, 27.23], [1.25, 6.86, 25.07], [-0.57, 5.73, 25.06], [-0.57, 5.73, 22.93], [1.26, 6.86, 22.89], [1.19, 6.91, 20.83], [-0.59, 5.75, 20.75], [-3.62, 6.48, 31.44], [-1.8, 7.61, 31.53], [-1.8, 7.61, 29.36], [-3.62, 6.48, 29.37], [-3.62, 6.49, 27.22], [-1.8, 7.61, 27.23], [-1.79, 7.61, 25.1], [-3.63, 6.48, 25.07], [-3.63, 6.49, 22.99], [-1.81, 7.61, 22.96], [-1.79, 7.59, 20.95], [-3.66, 6.49, 20.46], [-6.67, 7.23, 31.44], [-4.84, 8.36, 31.53], [-4.84, 8.36, 29.36], [-6.67, 7.23, 29.37], [-6.67, 7.24, 27.22], [-4.84, 8.36, 27.23], [-4.85, 8.37, 25.09], [-6.67, 7.24, 25.06], [-6.66, 7.24, 22.95], [-4.84, 8.36, 22.95], [-4.82, 8.37, 20.94], [-6.66, 7.21, 20.59], [-1.19, 2.74, 31.44], [0.64, 3.86, 31.53], [0.64, 3.86, 29.36], [-1.19, 2.73, 29.37], [-1.19, 2.74, 27.22], [0.64, 3.86, 27.23], [0.64, 3.87, 25.08], [-1.19, 2.74, 25.05], [-1.18, 2.73, 22.92], [0.65, 3.86, 22.9], [0.66, 3.87, 20.87], [-1.19, 2.75, 20.6], [-4.23, 3.48, 31.44], [-2.41, 4.61, 31.53], [-2.4, 4.61, 29.36], [-4.23, 3.48, 29.37], [-4.23, 3.49, 27.22], [-2.4, 4.61, 27.23], [-2.4, 4.6, 25.08], [-4.23, 3.48, 25.07], [-4.24, 3.49, 22.96], [-2.41, 4.61, 22.92], [-2.43, 4.62, 20.91], [-4.27, 3.51, 20.77]], "relaxed_positions_A": [[-3.2, 6.48, 6.87], [-3.2, 9.27, 6.87], [-1.07, 5.25, 7.48], [-1.06, 7.87, 7.57], [-7.46, 5.25, 9.06], [-3.2, 7.87, 9.2], [-1.07, 6.66, 9.9], [-5.33, 3.84, 9.9], [-3.2, 9.1, 11.31], [-3.2, 6.65, 11.31], [-1.07, 7.87, 12.01], [-1.07, 5.25, 12.11], [-3.2, 7.87, 13.63], [-3.2, 5.25, 13.73], [-5.33, 4.02, 14.44], [-1.07, 6.46, 14.44], [-3.22, 6.44, 15.82], [-3.19, 9.31, 15.85], [-5.33, 5.25, 16.54], [-1.13, 7.84, 16.67], [-7.32, 5.19, 18.25], [-3.16, 7.92, 18.72], [-1.02, 6.34, 18.94], [-5.21, 3.66, 19.03], [-7.46, 6.48, 6.87], [1.07, 4.02, 6.87], [-5.33, 5.25, 7.48], [-5.33, 7.87, 7.57], [1.07, 5.25, 9.06], [1.07, 2.62, 9.2], [-5.33, 6.66, 9.9], [-5.33, 9.08, 9.9], [1.07, 3.85, 11.31], [1.07, 1.4, 11.31], [-5.33, 7.87, 12.01], [-5.33, 5.25, 12.11], [1.07, 2.62, 13.63], [-7.46, 5.25, 13.73], [3.2, 4.03, 14.45], [-5.33, 6.48, 14.45], [-7.43, 6.48, 15.88], [1.08, 4.04, 15.83], [3.24, 5.27, 16.56], [-5.3, 7.91, 16.7], [1.05, 5.25, 18.1], [1.12, 2.55, 18.62], [-5.28, 6.9, 19.08], [3.16, 4.22, 18.91], [1.07, 6.48, 6.87], [-3.2, 4.02, 6.87], [3.2, 5.25, 7.48], [-1.06, 2.62, 7.57], [-3.2, 5.25, 9.06], [-3.2, 2.62, 9.2], [-1.07, 1.41, 9.9], [-1.07, 3.84, 9.9], [-3.2, 3.85, 11.31], [1.07, 6.65, 11.31], [-1.07, 2.62, 12.01], [3.2, 5.25, 12.11], [-3.2, 2.62, 13.63], [1.07, 5.25, 13.73], [-1.07, 4.02, 14.44], [-1.05, 1.22, 14.44], [1.06, 6.48, 15.84], [-3.22, 4.0, 15.87], [-1.11, 5.23, 16.56], [-1.03, 2.62, 16.67], [-3.31, 5.36, 18.18], [-3.21, 2.65, 18.17], [-1.2, 1.46, 18.97], [-1.08, 3.85, 18.93], [-3.03, 9.49, 31.47], [-5.46, 5.36, 31.56], [-5.46, 5.36, 29.39], [-3.03, 9.48, 29.41], [-3.03, 9.49, 27.25], [-5.46, 5.36, 27.26], [-5.46, 5.36, 25.13], [-3.03, 9.49, 25.1], [-3.03, 9.48, 23.03], [-5.47, 5.37, 22.98], [-5.47, 5.32, 20.95], [-3.02, 9.49, 20.67], [2.45, 4.99, 31.47], [0.02, 0.86, 31.56], [0.02, 0.86, 29.39], [2.45, 4.99, 29.41], [2.46, 4.99, 27.25], [0.02, 0.86, 27.26], [0.01, 0.87, 25.12], [2.45, 4.99, 25.09], [2.46, 5.0, 22.98], [0.02, 0.87, 22.95], [0.07, 0.84, 20.92], [2.44, 5.02, 20.63], [-0.59, 5.74, 31.47], [1.24, 6.86, 31.56], [1.24, 6.86, 29.39], [-0.59, 5.74, 29.41], [-0.59, 5.74, 27.25], [1.24, 6.86, 27.26], [1.24, 6.86, 25.11], [-0.59, 5.73, 25.09], [-0.6, 5.73, 22.97], [1.24, 6.87, 22.92], [1.19, 6.89, 20.85], [-0.59, 5.74, 20.75], [-3.64, 6.49, 31.47], [-1.81, 7.61, 31.56], [-1.81, 7.61, 29.39], [-3.64, 6.49, 29.41], [-3.64, 6.49, 27.25], [-1.81, 7.61, 27.26], [-1.8, 7.6, 25.13], [-3.64, 6.48, 25.1], [-3.65, 6.49, 23.04], [-1.82, 7.6, 22.98], [-1.82, 7.6, 20.94], [-3.67, 6.49, 20.49], [-6.68, 7.24, 31.47], [-4.85, 8.36, 31.56], [-4.85, 8.36, 29.39], [-6.68, 7.24, 29.41], [-6.68, 7.24, 27.25], [-4.85, 8.36, 27.26], [-4.86, 8.37, 25.13], [-6.69, 7.24, 25.09], [-6.67, 7.24, 23.01], [-4.85, 8.35, 22.98], [-4.82, 8.37, 20.94], [-6.67, 7.2, 20.56], [-1.2, 2.74, 31.47], [0.63, 3.86, 31.56], [0.63, 3.86, 29.39], [-1.2, 2.74, 29.41], [-1.2, 2.74, 27.25], [0.63, 3.86, 27.26], [0.62, 3.87, 25.11], [-1.2, 2.74, 25.08], [-1.19, 2.73, 22.96], [0.64, 3.85, 22.92], [0.67, 3.86, 20.87], [-1.21, 2.74, 20.6], [-4.24, 3.49, 31.47], [-2.42, 4.61, 31.56], [-2.42, 4.61, 29.39], [-4.25, 3.49, 29.41], [-4.24, 3.49, 27.25], [-2.42, 4.61, 27.26], [-2.41, 4.6, 25.12], [-4.24, 3.48, 25.1], [-4.25, 3.48, 22.99], [-2.42, 4.61, 22.95], [-2.46, 4.61, 20.91], [-4.28, 3.52, 20.79]], "largest_force_eV_per_A": 0.065}, "run_times": ["structure search with the learned potential PET-MAD and D3 (156 atoms): 238 s on 16 vCPUs (AMD EPYC).", "r²SCAN+rVV10 relaxation of a slab in our DFT code, 5 runs (72 to 156 atoms): 28 to 687 s each on 16 vCPUs (AMD EPYC, Intel Xeon).", "r²SCAN+rVV10 single point of a slab in our DFT code, 2 runs (156 atoms): 267 to 503 s each on 60 vCPUs (AMD EPYC, Intel Xeon).", "r²SCAN+rVV10 single point of a slab in our DFT code, 3 runs (72 to 84 atoms): 28 to 116 s each on 16 vCPUs (AMD EPYC, Intel Xeon)."]}